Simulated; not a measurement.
{"formula": "FeGe2", "space_group": "I4/mcm", "property": "relaxed structure and ground state", "method": {"name": "PBE+D3", "program": "dft", "in_general": "The crystal is relaxed with density functional theory in a plane-wave PAW code, using PBE+D3, with spin. That is PBE, a GGA functional, with the D3(BJ) correction for dispersion forces. DFT starts from a learned potential's guess (PET-MAD or PET-OMat) where that lies near the starting structure, and from the starting structure too where the guess goes far. A few collinear magnetic orders are tried wherever a moment survives, and the relaxation keeps the starting symmetry unless such an order lowers it. All this is at 0 K, for perfectly ordered crystals, without zero-point energy, spin–orbit coupling or a Hubbard U."}, "structure": {"cell": {"a": 5.84, "c": 4.885}, "sites": [["Fe", "4a", 0, 0, 0.25], ["Ge", "8h", 0.1559, 0.6559, 0]], "relaxed_in": "PBE+D3", "starting_structure": "a calculated one from the Materials Project", "before_relaxation": {"space_group": "I4/mcm", "cell": {"a": 5.919, "c": 4.903}, "sites": [["Fe", "4a", 0, 0, 0.25], ["Ge", "8h", 0.1549, 0.6549, 0]]}}, "values": {"volume_Å3_per_atom": 13.88, "density_g_per_cm3": 8.02, "formation_energy_eV_per_atom": -0.16, "band_gap_eV": 0.0, "magnetic_order": "antiferromagnetic", "net_spin_moment_μB_per_formula_unit": 0.0, "largest_atomic_spin_moment_μB": 1.34}, "notes_on_the_results": {"notes": ["Relaxed FeGe₂: space group I4/mcm, 6 atoms in the primitive cell, 13.88 Å³ per atom, 8.02 g/cm³", "Neighbours: Fe has 2 Fe at 2.44 Å and 8 Ge at 2.52 Å. Ge has 4 Fe at 2.52 Å and 3 Ge (1 at 2.58 and 2 at 2.89 Å).", "Formation energy: −0.160 eV per atom, from ferromagnetic bcc Fe (space group Im-3m) and Ge (space group Fd-3m).", "Magnetism: antiferromagnetic, with no net moment. Spins are parallel out to 2.44 Å, and opposed in half of the Fe–Fe pairs at 4.13 Å and in half at 4.80 Å. The spins form alternating (110) layers, 4.1 Å apart. The moments within atomic spheres, whose radii are about 0.4 of each atom's shortest bond and so grow with it, are Fe ±1.34; Ge ±0.03 and 0.00 μB.", "This is the lowest state found from 17 collinear starts. On the structure relaxed from parallel spins, rougher runs with fewer k-points give the states these energies in meV per Fe, by the share of Fe–Fe pairs that are opposed: this order (none at 2.44 Å, half at 4.12 Å and all at 5.83 Å), −22; none at 2.44 Å, 3/4 at 4.12 Å and half at 5.83 Å, −19.8; none at 2.44 Å, all at 4.12 Å and none at 5.83 Å, −19.8; none at 2.44 Å, half at 4.12 Å and half at 5.83 Å, −12.2; parallel, 0; all at 2.44 Å, all at 4.12 Å and none at 5.83 Å (0.9 μB on Fe), +150. With each relaxed and with the full k-points, this state lies 24 meV per Fe below parallel spins. The list leaves out further states, from +54 up.", "Band gap (PBE+D3): none, so it is a metal. The density of states at the Fermi level, averaged over about 0.1 eV, is 0.30 per eV per atom."]}, "run_times": {"this_calculation": ["PBE+D3 single point, 18 runs: from 3 s (6 atoms, 5×5×5 k-mesh, spin-polarised) to 27 s (24 atoms, 108 k-points, spin-polarised, light settings) on 4 vCPUs, summing to 3.0 min.", "PBE+D3 single point, 5 runs (spin-polarised): from 6 s (12 atoms, 180 k-points, light settings) to 28 s (12 atoms, 504 k-points) on 16 vCPUs, summing to 65 s.", "PBE+D3 relaxation (6 atoms, 8×8×8 k-mesh, spin-polarised, 5 steps): 8 s on 4 vCPUs (AMD EPYC).", "PBE+D3 relaxation, 2 runs (spin-polarised): 9 s (6 atoms, 1,008 k-points, 6 steps) and 23 s (12 atoms, 504 k-points, 5 steps) on 16 vCPUs (Intel Xeon).", "PBE+D3 single point, 2 runs (6 atoms, spin-polarised): 10 s (360 k-points, light settings) and 37 s (1,008 k-points) on 4 vCPUs (AMD EPYC).", "PBE+D3 single point (6 atoms, 1,008 k-points, spin-polarised): 54 s on 16 vCPUs (Intel Xeon).", "PBE+D3 relaxation, 2 runs (6 atoms, 8×8×8 k-mesh, spin-polarised, 5 steps): 75 to 80 s each on 4 vCPUs (AMD EPYC).", "PBE+D3 single point with band energies (12 atoms, 504 k-points, bands at 244 k-points, spin-polarised): 15 s on 16 vCPUs (AMD EPYC).", "s-dftd3, D3 dispersion energies at several volumes (6 atoms): 1 s on 4 vCPUs (Intel Xeon).", "Together these used 70 vCPU-minutes."]}}